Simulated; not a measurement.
{"formula": "Mg3V2O8", "space_group": "Cmce", "property": "Seebeck coefficient against doping and temperature", "of": {"carriers": "electrons"}, "method": {"name": "Boltzmann equation at a constant relaxation time, on r²SCAN's bands with spin–orbit coupling", "program": "The DFT code and BoltzTraP2 26.3.1", "known_error": "In our only tests with gaps over 1 eV in r²SCAN, on three oxides and TiCoSb, whose gaps reach 2.2 eV, it fell short of all 14 measured coefficients, typically by a third. Our checks add no k-points between the lines that a note describes, so a value can occasionally be off by several times what they show, above all where many bands cross near an edge, as in a supercell."}, "notes": ["Each mass is that of one parabolic band with as many electrons and the same conductivity or Seebeck coefficient.", "The values without an axis are for grains of all orientations side by side.", "While one sign of carrier conducts, the coefficient depends on how the relaxation time changes with energy, and not on its length. The second set of values has scattering in proportion to the density of states, which in doped crystals missed measurements by more, nearly always falling short, and sometimes had the wrong sign.", "Doping only moves the Fermi level in the static crystal's bands, which is crude at 10²¹ per cm³. Phonon drag and polarons are left out, and whether the crystal can be so doped or so heated isn't calculated.", "The remaining notes are on the crystal's structure and ground state.", "In our tests on thirteen oxides of pentavalent V, the gap in r²SCAN was from 13% narrower than the measured one to 30% wider, and more often wider."], "caution": "Some of these results are doubtful; see the notes after them.", "structure": {"cell": {"a": 6.032, "b": 11.436, "c": 8.292}, "sites": [["Mg", "4a", 0, 0, 0], ["Mg", "8e", 0.25, 0.1357, 0.25], ["V", "8f", 0, 0.1203, 0.6197], ["O", "8f", 0, 0.0024, 0.2458], ["O", "8f", 0, 0.2482, 0.7262], ["O", "16g", 0.2285, 0.1176, 0.501]], "relaxed_in": "r²SCAN", "starting_structure": "a calculated one from the Materials Project"}, "values": {"net_doping_per_cm3": [1e+18, 1e+19, 1e+20, 1e+21], "seebeck_coefficient_microvolt_per_K": {"300 K": [-762, -564, -366, -175], "600 K": [-839, -640, -442, -246], "900 K": [-876, -677, -479, -281]}, "seebeck_coefficient_with_scattering_by_density_of_states_microvolt_per_K": {"300 K": [-718, -519, -320, -121], "600 K": [-793, -595, -396, -199], "900 K": [-841, -643, -444, -247]}, "seebeck_coefficient_by_axis_microvolt_per_K": {"a": {"300 K": [-789, -591, -393, -201], "600 K": [-849, -650, -452, -254], "900 K": [-874, -676, -478, -278]}, "b": {"300 K": [-750, -552, -353, -154], "600 K": [-827, -629, -431, -235], "900 K": [-883, -684, -486, -290]}, "c": {"300 K": [-750, -551, -353, -162], "600 K": [-834, -636, -438, -242], "900 K": [null, null, null, null]}}, "conductivity_over_relaxation_time_1e18_per_ohm_m_s": {"300 K": [0.0039, 0.039, 0.38, 3.5], "600 K": [0.0022, 0.022, 0.22, 2.0], "900 K": [0.0015, 0.015, 0.15, 1.4]}, "conductivity_over_relaxation_time_by_axis_1e18_per_ohm_m_s": {"a": {"300 K": [0.0038, 0.038, 0.37, 3.6], "600 K": [0.0025, 0.025, 0.25, 2.4], "900 K": [0.0017, 0.017, 0.17, 1.6]}, "b": {"300 K": [0.0016, 0.016, 0.16, 1.4], "600 K": [0.00078, 0.0078, 0.077, 0.71], "900 K": [0.00052, 0.0052, 0.051, 0.49]}, "c": {"300 K": [0.0063, 0.063, 0.62, 5.4], "600 K": [0.0033, 0.033, 0.33, 3.0], "900 K": [null, null, null, null]}}, "fermi_level_above_the_conduction_band_bottom_eV": {"300 K": [-0.17, -0.12, -0.06, 0.01], "600 K": [-0.41, -0.29, -0.17, -0.05], "900 K": [-0.67, -0.49, -0.31, -0.13]}, "conductivity_mass_in_electron_masses": {"300 K": [7.2, 7.3, 7.3, 8.1], "600 K": [13, 13, 13, 14], "900 K": [19, 19, 19, 20]}, "seebeck_mass_in_electron_masses": {"300 K": [8.0, 8.0, 8.0, 7.7], "600 K": [7.3, 7.3, 7.2, 7.1], "900 K": [6.4, 6.4, 6.4, 6.3]}, "highest_power_factor_over_relaxation_time_1e10_W_per_m_K2_s": {"300 K": 11, "600 K": 12, "900 K": 11}, "doping_at_that_power_factor_per_cm3": {"300 K": 1e+21, "600 K": 1e+21, "900 K": 1e+21}, "seebeck_coefficient_at_that_power_factor_microvolt_per_K": {"300 K": -175, "600 K": -246, "900 K": -281}, "gap_of_these_bands_eV": 3.72}, "ground_state": {"method": "r²SCAN", "program": "dft", "energy_above_hull_meV_per_atom": 0, "magnetic_order": "none"}, "notes_on_the_results": {"notes": ["The electrons are so heavy that they may hop rather than move in bands, which the calculation assumes.", "The bands have a gap of 3.72 eV, against a gap of 3.72 eV without spin–orbit coupling.", "Within 0.3 eV of their bottom, the conduction bands have minima at the zone-boundary point k = (0, 1, 0) (one valley), at a point near k = (0, 0.61, 0.17) (one valley, 0.06 eV higher), at the zone-boundary point k = (0, 1, 0.5) (one valley, 0.09 eV higher), at the zone-boundary point k = (0.5, 0.5, 0) (2 valleys, 0.13 eV higher) and further off at other points. Here k is in the reciprocal axes of the conventional cell. Valleys with a barrier of under 15 meV between them count as one. Where two bands cross, the interpolation can make the crossing look like a valley.", "The sums count the calculated bands' states within 1.2 eV of the band edges, with BoltzTraP2's limit on the Fermi function's argument (fd._FD_XMAX) set to 60. For the second set, our script finds the mean squared velocity at each energy in bins of 0.005 meV, on up to eight randomly shifted k-meshes.", "BoltzTraP2 interpolated the bands from 198 k-points that symmetry leaves distinct, and misses further points near the edges by about 2 meV. The crystal's lattice planes lie up to 8.3 Å apart, so each k-point near a band edge was put on a line of 16 across the zone, at right angles to those planes. As a check, the sums were repeated with lines of half as many, and with a Fourier series that is smoother from one line to the next, each time with other random shifts. That changes the given tables of Seebeck coefficients and conductivities by 5% or less, with a coefficient's size taken as at least 86 μV/K and at most 500. Any that it changes by over 5%, or doesn't give, is null, as is an axis's coefficient wherever its conductivity is. So is any mass or power factor that rests on one, or itself changes by over 10%, or whose best doping isn't settled.", "The highest power factor is sought among the dopings of 10¹⁷ to 10²¹ per cm³ that give the coefficient the carriers' own sign, and leave the Fermi level within 0.5 eV of the gap. At 300, 600 and 900 K it is still rising at one of those limits.", "The remaining notes are on the crystal's structure and ground state.", "Learned potentials relaxed some other structures of this formula and put them higher, and DFT didn't calculate them, so one may still be lower."]}, "run_times": {"this_property": ["r²SCAN+SOC single point with band energies, 3 runs (26 atoms, 45 k-points): from 24 s (bands at 34 k-points) to 58 s (bands at 148 k-points) on 16 vCPUs, summing to 1.9 min.", "BoltzTraP2, band interpolation and Boltzmann transport, 3 runs (26 atoms, 26 bands): from 34 s (104 irreducible k-points) to 38 s (198 irreducible k-points) on 4 vCPUs (AMD EPYC), summing to 1.8 min.", "BoltzTraP2, band interpolation and search for valleys (26 atoms, 26 bands, 56 irreducible k-points): 2 s on 4 vCPUs (AMD EPYC).", "Together these used 38 vCPU-minutes."]}}